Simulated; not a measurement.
{"formula": "VNi3Ir", "space_group": "Cm", "property": "electric field gradients and quadrupole couplings", "method": {"name": "r²SCAN", "program": "our DFT code", "known_error": "These runs use our DFT code's usual PAW data, as the ground state did."}, "notes": ["The gradients are for atoms at rest. Vzz is the tensor's principal value of largest size. A coupling is the size of eQVzz/h, for the isotope's tabulated quadrupole moment Q (Stone, IAEA, INDC(NDS)-0833, 2021). A site's number counts its element's sites in the structure's order.", "Spin–orbit coupling is left out, which can move the gradients at and beside Ir. In our tests it moved some heavy elements' by next to nothing, and Bi's in Bi₂Se₃ by over half.", "The gradients are those of the magnetic state, whose order, uneven filling of the orbitals or slight distortion can give a site a gradient or an asymmetry that the structure's symmetry forbids. Where it makes a site's atoms differ, the largest is given. An NQR line leaves out the hyperfine field of that order, which would split it.", "The remaining notes are on the crystal's structure and ground state.", "r²SCAN can give a metal moments that are too large, or that the real one lacks, and can choose the wrong order."], "caution": "Some of these results are doubtful; see the notes after them.", "values": {"sites": {"V": {"Vzz_1e21_V_per_m2": 1.57, "asymmetry": 0.93, "isotope": "51V", "quadrupole_coupling_size_MHz": 1.97, "highest_NQR_line_MHz": 0.383}, "Ni1": {"Vzz_1e21_V_per_m2": -1.13, "asymmetry": 0.69, "isotope": "61Ni", "quadrupole_coupling_size_MHz": 4.42, "highest_NQR_line_MHz": 2.38}, "Ni2": {"Vzz_1e21_V_per_m2": 1.79, "asymmetry": 0.96, "isotope": "61Ni", "quadrupole_coupling_size_MHz": 7.03, "highest_NQR_line_MHz": 4.02}, "Ni3": {"Vzz_1e21_V_per_m2": -1.39, "asymmetry": 0.2, "isotope": "61Ni", "quadrupole_coupling_size_MHz": 5.46, "highest_NQR_line_MHz": 2.75}, "Ir": {"Vzz_1e21_V_per_m2": -10.4, "asymmetry": 0.11, "Vzz_axis": "at 80° to its shortest bond (to V)", "isotope": "191Ir", "quadrupole_coupling_size_MHz": 205, "highest_NQR_line_MHz": 103}}}, "structure": {"cell": {"a": 8.013, "b": 3.59, "c": 5.657, "beta": 133.85}, "sites": [["V", "2a", 0, 0, 0], ["Ni", "2a", 0.1911, 0, 0.5831], ["Ni", "2a", 0.4017, 0, 0.208], ["Ni", "2a", 0.7966, 0, 0.4], ["Ir", "2a", 0.5979, 0, 0.8036]], "relaxed_in": "r²SCAN", "starting_structure": "a calculated one from the Alexandria database"}, "ground_state": {"method": "r²SCAN", "program": "our DFT code", "energy_above_hull_meV_per_atom": 56, "magnetic_order": "ferromagnetic"}, "notes_on_the_results": {"notes": ["By Löwdin's projections in our DFT code, Ir's d orbitals hold 8.02 electrons, and dxy + dx²−y² − (dxz + dyz)/2 − dz² is −0.06, with z along the axis of Vzz. These counts move charge from anions to cations, so they compare only between sites with like neighbours, and to about 0.03 electron. A positive imbalance makes Vzz more positive, but uneven p orbitals, which aren't counted, often outweigh it.", "The gradient at Ir is less sure than the known error says.", "The gradient at Ni1, Ni2 and Ni3 is less sure than the known error says. In our repeats of gradients over 0.3 × 10²¹ V/m² that passed our other checks, our DFT code's and VASP's sizes differed by over a quarter at 17 of 48 sites of Ni, against 4% of the sites of most other elements.", "At V, Ni1, Ni2 and Ni3, a coarser mesh of k-points may change the gradient by up to a quarter, or by 0.04 × 10²¹ V/m² where it is small.", "Where the asymmetry is near 1, Vzz's sign and axis say little."]}, "run_times": {"this_property": ["Our DFT code, r²SCAN single point with electric field gradients (5 atoms, 6,912 k-points, spin-polarised): 6.5 min on 16 vCPUs (Intel Xeon).", "Our DFT code, r²SCAN single point with electric field gradients on a coarser k-mesh as a check (5 atoms, 3,072 k-points, spin-polarised): 2.4 min on 16 vCPUs (Intel Xeon).", "Our DFT code, r²SCAN single point (5 atoms, 1,568 k-points, spin-polarised): 76 s on 16 vCPUs (AMD EPYC).", "Together these used 2.7 vCPU-hours."]}}